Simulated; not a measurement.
{"formula": "KNa2Sn2Cl7", "space_group": "Imm2", "property": "refractive index and optical absorption", "method": {"name": "r²SCAN+rVV10 by independent particles, moved to HSE06's gap, without excitons, local fields, phonons or spin–orbit coupling", "program": "dft", "known_error": "In our tests on 54 crystals with direct gaps over 1.2 eV, it missed the refractive index measured below the gap by 3% on average, while Abbe numbers were about a quarter too high, and absorption near the edge was often only half the measured."}, "notes": ["The onsets share the error of HSE06's gap. In our tests on 31 oxides and halides of Zn, Cd, Ga, In, Ge, Sn or Sb, HSE06's gap was nearly always narrower than the measured one, by 0.55 eV on average.", "If this is a halide perovskite, its gap with the coupling is far too narrow: in our tests by 0.5 eV with germanium, and in static cubic cells by 1.1 to 2.1 with tin and 1.5 with lead.", "Coordinates of k are in the reciprocal axes of the conventional cell.", "The remaining notes are on the crystal's structure and ground state.", "The gap of a halide in r²SCAN+rVV10 is typically 25 to 35% too narrow, by our tests.", "With spin–orbit coupling a gap in r²SCAN+rVV10 is usually too narrow, so it needn't be nearer the real one than the gap without."], "caution": "Some of these results are doubtful; see the notes after them.", "values": {"refractive_index_at_long_wavelengths": 1.97, "electronic_permittivity": 3.87, "refractive_index_at_589_nm": 2.14, "refractive_index_at_589_nm_by_polarisation": {"along a": 2.3, "along b": 2.03, "along c": 2.09}, "birefringence_at_long_wavelengths": 0.123, "birefringence_at_589_nm": 0.268, "abbe_number": null, "onset_of_direct_absorption_at_1_per_μm_eV": 2.5, "onset_above_band_gap_eV": 0.0, "onset_of_direct_absorption_at_10_per_μm_eV": 3.02, "direct_absorption_at_589_nm_per_μm": 0, "efficiency_of_an_ideal_solar_cell_0.5_μm_thick_by_direct_absorption_percent": 12.5}, "structure": {"cell": {"a": 5.569, "b": 22.147, "c": 5.706}, "sites": [["K", "2a", 0, 0, 0], ["Na", "4d", 0, 0.2511, 0.3326], ["Sn", "4d", 0, 0.3765, 0.8496], ["Cl", "2b", 0, 0.5, 0.8027], ["Cl", "4d", 0, 0.1219, 0.3254], ["Cl", "4d", 0, 0.2491, 0.8288], ["Cl", "4d", 0, 0.3777, 0.399]], "relaxed_in": "r²SCAN+rVV10", "starting_structure": "a calculated one from the Alexandria database"}, "ground_state": {"method": "r²SCAN+rVV10", "program": "dft", "energy_above_hull_meV_per_atom": 70, "magnetic_order": "none"}, "notes_on_the_results": {"notes": ["Every transition is moved up by 0.38 eV, which makes the least direct gap 2.50 eV, as in HSE06. That is also its band gap.", "The transition across r²SCAN+rVV10's least direct gap, at the zone-boundary point k = (0.5, 0.5, 0.5), is allowed: its Kane energy 2|p|²/m is 3.07 eV, as a mean over polarisations (8.9 along a, 0.26 along b and 0.00 along c).", "Some polarisation reaches 1 per μm at 2.50 eV, and at 2.77 eV all of them do, a spread of 0.27 eV. By axis, it is first reached at 2.50 eV along a, 2.77 eV along b and 2.66 eV along c.", "Up to 9 eV, the mean ε₂, smoothed by 0.1 eV, has peaks of 3.6 at 4.4 eV and 3.3 at 6.4 eV.", "The mean index rises by 0.2772 from 656 to 486 nm, for an Abbe number of 4.1, which doesn't count, since the crystal absorbs at or near those wavelengths.", "Sunlight (AM1.5G) offers 6.2 mA/cm² above the band gap of 2.50 eV, of which a film 500 nm thick on a mirror, with no reflection at its front, absorbs 6.2. With only the radiative loss of a perfect absorber with that gap, a film's efficiency would be 12.5%.", "Spin–orbit coupling, which is left out, narrows the least direct gap by 0.16 eV, and may move the onsets by as much."]}, "run_times": {"this_property": ["HSE06 single point with band energies (12 atoms, 25 k-points, bands at 3 k-points): 15 s on 16 vCPUs (AMD EPYC).", "r²SCAN+rVV10 single point with independent-particle optics (12 atoms, 48 k-points, 24-point k-mesh for the optics, 115 bands, k·p interpolation between the k-points): 90 s on 4 vCPUs (Intel Xeon).", "r²SCAN+rVV10 single point with independent-particle optics (12 atoms, 48 k-points, 1 k-point for the optics, 23 empty bands): 60 s on 4 vCPUs (Intel Xeon).", "Together these used 14 vCPU-minutes."]}}